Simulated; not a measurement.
{"formula": "C26H22O10", "space_group": "P-1", "property": "band gap", "method": {"name": "HSE06, without phonons or spin–orbit coupling, but for the values that name the coupling", "program": "dft", "known_error": ""}, "notes": ["Coordinates of k are in the reciprocal axes of the conventional cell."], "values": {"band_gap_eV": 3.74, "gap_type": "indirect, but nearly direct", "valence_top_at": "zone-boundary point k = (0.5, 0.5, 0.5)", "conduction_bottom_at": "zone-boundary point k = (0.5, 0, 0.5)", "least_direct_gap_eV": 3.76, "least_direct_gap_at": "zone-boundary point k = (0.5, 0.5, 0.5)", "band_gap_with_spin_orbit_eV": 3.74}, "structure": {"cell": {"a": 5.47, "b": 9.618, "c": 11.114, "alpha": 78.72, "beta": 77.08, "gamma": 81.35}, "sites": [["C", "2i", 0.0082, 0.3709, 0.0808], ["C", "2i", 0.0843, 0.0059, 0.6955], ["C", "2i", 0.1124, 0.1941, 0.8049], ["C", "2i", 0.1219, 0.6117, 0.0159], ["C", "2i", 0.1304, 0.8228, 0.1244], ["C", "2i", 0.1307, 0.4808, 0.0971], ["C", "2i", 0.1585, 0.0106, 0.2348], ["C", "2i", 0.1715, 0.6644, 0.4553], ["C", "2i", 0.2189, 0.1082, 0.7154], ["C", "2i", 0.2474, 0.7372, 0.0249], ["C", "2i", 0.2646, 0.9259, 0.1447], ["C", "2i", 0.2839, 0.4543, 0.1951], ["C", "2i", 0.3185, 0.6337, 0.5568], ["H", "2i", 0.0204, 0.2693, 0.1426], ["H", "2i", -0.0081, 0.7255, 0.4879], ["H", "2i", 0.1308, 0.5673, 0.4311], ["H", "2i", 0.1694, 0.9388, 0.6258], ["H", "2i", 0.2192, 0.2723, 0.8216], ["H", "2i", 0.2651, 0.0898, 0.2495], ["H", "2i", 0.2712, 0.7299, 0.3731], ["H", "2i", 0.3696, 0.3207, 0.3358], ["H", "2i", 0.4064, 0.1214, 0.6601], ["H", "2i", 0.3973, 0.4961, 0.6968], ["H", "2i", 0.4531, 0.9378, 0.0903], ["O", "2i", 0.238, 0.3415, 0.2806], ["O", "2i", 0.2984, 0.5077, 0.628], ["O", "2i", 0.4418, 0.5337, 0.1944], ["O", "2i", 0.4304, 0.7708, 0.9446], ["O", "2i", 0.4465, 0.7207, 0.5734]], "relaxed_in": "r²SCAN+rVV10", "starting_structure": "a measured one from the Crystallography Open Database"}, "ground_state": {"method": "r²SCAN+rVV10", "program": "dft", "energy_above_hull_meV_per_atom": 191, "band_gap_eV": 2.77, "magnetic_order": "none"}, "notes_on_the_results": {"notes": ["Spin–orbit coupling doesn't change the gap in r²SCAN on this structure, and so is taken not to change HSE06's.", "The remaining notes are on the crystal's structure and ground state.", "Its volume ends 9% smaller than in the measured structure from which it began. The calculation leaves out thermal and zero-point expansion."]}, "run_times": {"this_property": ["HSE06 single point with band energies (58 atoms, 20 k-points, bands at 6 k-points): 31 s on 32 vCPUs (AMD EPYC).", "r²SCAN single point, 2 runs (58 atoms): 7 s (16 k-points) and 18 s (80 k-points) on 16 vCPUs (AMD EPYC).", "r²SCAN single point with band energies, 2 runs (58 atoms, 16 k-points): 8 s (bands at 36 k-points) and 22 s (bands at 80 k-points) on 16 vCPUs (AMD EPYC).", "r²SCAN+SOC single point with band energies (58 atoms, 16 k-points, with a search for the band edges over many further k-points): 23 s on 16 vCPUs (AMD EPYC).", "Together these used 37 vCPU-minutes.", "Of these, the runs added for a study of the band edges with spin–orbit coupling (methods run: r²SCAN, r²SCAN+SOC) used 21 vCPU-minutes.", "A calculation may also rest on runs that weren't added for it."]}}